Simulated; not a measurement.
{"formula": "KCuPO4", "space_group": "Cmce", "property": "lattice thermal conductivity", "of": {"temperature_K": 600}, "method": {"name": "the phonons' Boltzmann equation with three-phonon, four-phonon and isotope scattering but none by spins, and wave-like tunnelling between branches, on forces from r²SCAN", "program": "The DFT code, phono3py 4.13 and FourPhonon 1.3, with our own scripts for the force constants", "known_error": "In our test of r²SCAN near 300 K on 7 crystals with such strongly damped phonons, it was typically a factor of 1.4 from the measured value, and mostly too low. None of those was a metal or a magnet, or held hydrogen."}, "notes": ["The crystal is taken as perfectly ordered, and any mixing of its elements on one kind of site, as in a solid solution, would usually lower the conductivity, and greatly if their masses differ widely.", "The conductivity is a mean over directions, for the perfect lattice as it is at 0 K, whether or not that survives to this temperature.", "The force constants were fitted to the forces in 50 randomly displaced supercells, with Born charges found by perturbation theory with PBEsol+U, on the crystal as relaxed in that, with a U of 7 eV on Cu.", "The forces are those of the antiferromagnetic state that was calculated, at 0 K. Heat that the spins carry is left out, and so is their scattering of phonons. That scattering would lower the lattice's part, above all where the spins are disordered. In our test at 300 K, MnF₂, MnO and MnTe, and NiO and Fe₂O₃ with a U, came out at 0.7 to 1.4 times their measured conductivities, but Cr₂O₃ at 3.4 times.", "The strongest bonds set the cubic forces' share, which says little of a loosely held atom.", "The carriers' medians are weighted by the heat that each mode carries, and that of the free path needn't be the product of the other two. These medians follow whichever modes still carry the heat, so more scattering can raise them.", "The carriers' speed along a direction is only its part that way, and the figures that name no direction are of the mean.", "Branches are counted from the lowest at each wavevector.", "The phonons' mesh has 210 wavevectors, and a listed mode's share of the heat is that of all its equivalent wavevectors together. The modes nearest Γ also stand for the longer waves that the mesh misses, so their shares, and those of the lowest frequencies, depend on the mesh. The four-phonon rates are sampled at random, so the lifetime and share of a mode that is scattered mostly that way can be far off.", "Tunnelling between branches is in the conductivity, and is left out of the shares of the heat and of the medians.", "An element's sites are numbered in the order in which the structure lists them.", "The heat capacity and the diffusivity too are the vibrations' alone.", "Wavevectors q are in the reciprocal axes of the conventional cell.", "The remaining notes are on the crystal's structure and ground state.", "r²SCAN can choose the wrong magnetic order, or give one to a crystal that really has none."], "caution": "Some of these results are doubtful; see the notes after them.", "values": {"conductivity_W_per_m_K": 1.2, "conductivity_by_axis_W_per_m_K": {"a": 1.8, "b": 0.95, "c": 0.88}, "isotopically_pure_conductivity_W_per_m_K": 1.2, "conductivity_in_100_nm_grains_W_per_m_K": 1.1, "conductivity_by_axis_within_one_100_nm_grain_W_per_m_K": {"a": 1.7, "b": 0.89, "c": 0.75}, "frequency_below_which_heat_is_carried_in_100_nm_grains_cm-1": {"50%": 57, "90%": 306}, "percent_of_heat_by_the_lowest_three_branches_in_100_nm_grains": 44, "lattice_thermal_diffusivity_mm2_per_s": 0.48, "isochoric_heat_capacity_MJ_per_m3_K": 2.53, "heat_carriers": {"median_free_path_nm": 7.4, "median_speed_km_per_s": 2.4, "median_lifetime_ps": 2.4, "percent_of_heat_capacity_that_carries_half_the_heat": 0.69}, "heat_carriers_along_the_best_direction": {"median_speed_km_per_s": 2.3, "median_lifetime_ps": 2.1, "percent_of_heat_capacity_that_carries_half_the_heat": 0.55}, "heat_carriers_along_the_worst_direction": {"median_speed_km_per_s": 2.0, "median_lifetime_ps": 5.8, "percent_of_heat_capacity_that_carries_half_the_heat": 0.06}, "frequency_below_which_heat_is_carried_cm-1": {"50%": 54, "90%": 283}, "percent_of_heat_by_frequency_cm-1": {"0 to 50": 49, "50 to 100": 29, "100 to 150": 4, "150 to 200": 4, "200 to 250": 2, "250 to 300": 3, "300 to 350": 3, "350 to 400": 1, "400 to 450": 1, "over 450": 5}, "percent_of_heat_by_branch": {"1": 18, "2": 22, "3": 10, "4": 7, "5": 12, "6": 5, "7 to 84": 26}, "modes_that_carry_the_most_heat": [{"branch": 2, "at": "q = (1/5, 0, 1/3)", "equivalent_wavevectors": 4, "frequency_cm-1": 33, "speed_km_per_s": 3.0, "lifetime_ps": 9.6, "percent_of_heat": 4.0}, {"branch": 2, "at": "q = (0, 0, 1/3)", "equivalent_wavevectors": 2, "frequency_cm-1": 14, "speed_km_per_s": 2.2, "lifetime_ps": 43, "percent_of_heat": 3.8}, {"branch": 2, "at": "q = (1/5, 0, 0)", "equivalent_wavevectors": 2, "frequency_cm-1": 29, "speed_km_per_s": 3.1, "lifetime_ps": 12, "percent_of_heat": 3.6}, {"branch": 1, "at": "q = (0, 0, 1/3)", "equivalent_wavevectors": 2, "frequency_cm-1": 12, "speed_km_per_s": 1.9, "lifetime_ps": 52, "percent_of_heat": 3.3}, {"branch": 5, "at": "q = (1/5, 0, 1/3)", "equivalent_wavevectors": 4, "frequency_cm-1": 58, "speed_km_per_s": 4.7, "lifetime_ps": 2.8, "percent_of_heat": 2.8}, {"branch": 5, "at": "q = (0, 0, 1/3)", "equivalent_wavevectors": 2, "frequency_cm-1": 32, "speed_km_per_s": 4.8, "lifetime_ps": 5.9, "percent_of_heat": 2.5}, {"branch": 1, "at": "q = (1/5, 0, 0)", "equivalent_wavevectors": 2, "frequency_cm-1": 22, "speed_km_per_s": 2.3, "lifetime_ps": 14, "percent_of_heat": 2.3}, {"branch": 2, "at": "q = (0, 1/7, 1/3)", "equivalent_wavevectors": 4, "frequency_cm-1": 27, "speed_km_per_s": 2.8, "lifetime_ps": 8.0, "percent_of_heat": 2.3}], "heat_capacity_weighted_anharmonic_linewidth_percent_of_frequency": 7.8, "that_linewidth_without_four_phonon_scattering_percent": 5.0, "cubic_forces_at_classical_thermal_displacements_percent_of_harmonic": 22, "four_phonon_percent_of_heat_carrying_phonons_scattering": 29, "tunnelling_percent_of_conductivity": 35}, "structure": {"cell": {"a": 7.022, "b": 6.51, "c": 17.834}, "sites": [["K", "8f", 0, 0.0137, 0.1715], ["Cu", "8c", 0.25, 0.25, 0], ["P", "8f", 0, 0.015, 0.3941], ["O", "8f", 0, 0.0969, 0.3156], ["O", "8f", 0, 0.1952, 0.4547], ["O", "16g", 0.1817, 0.1137, 0.5908]], "relaxed_in": "r²SCAN", "starting_structure": "a calculated one from the Materials Cloud three-dimensional crystals database, as copied in the data set Massive Atomic Diversity"}, "ground_state": {"method": "r²SCAN", "program": "dft", "energy_above_hull_meV_per_atom": 0, "magnetic_order": "antiferromagnetic"}, "notes_on_the_results": {"notes": ["The conductivity would be 37% higher without four-phonon scattering, and 1% lower in the relaxation-time approximation.", "Our own correction for the longest sound waves, which phono3py's mesh samples poorly, gives 10% of the conductivity.", "The grains' walls are taken to scatter every phonon. The conductivity in grains includes 0.43 W/(m K) of tunnelling, which was calculated again with the walls' scattering added to the modes' widths. The values by axis within one grain include tunnelling.", "Tunnelling isn't calculated again for the mean values without four-phonon scattering and with one isotope of each element, but is held at 0.43 W/(m K).", "By the fitted force constants, the lowest optical mode at Γ is 27 cm⁻¹, moving the atoms mostly along a, with 35% of its kinetic energy on Cu, 33% on O (17% on O3), 16% on P and 16% on K; and the lowest mode of the waves that double the cell, at q = (0, 0, 1/2), is 18 cm⁻¹, moving the atoms mostly along a, with 33% of its kinetic energy on Cu, 33% on O (16% on O3), 18% on K and 16% on P. Under 40 cm⁻¹ the fit can be off by tens of cm⁻¹, and can hide a weak instability. A mode can be low because its atoms are heavy, so these shares needn't show which atom is held most loosely.", "At 600 K its phonons are strongly damped. Heat then also shifts their frequencies, which is left out, and can change the value by a third or more.", "A separate calculation of its harmonic spectrum, by frozen waves, found no imaginary mode at its own wavevectors.", "The remaining notes are on the crystal's structure and ground state.", "Without a U, the gap in r²SCAN of a compound with moments on an open d shell can be several times too narrow."]}, "run_times": {"this_property": ["Drawing of randomly displaced supercells: 2 s on 4 vCPUs (AMD EPYC).", "r²SCAN single point, 54 runs (spin-polarised): from 26 s (84 atoms, 6 k-points) to 3.4 min (140 atoms, 18 k-points) on 16 vCPUs (AMD EPYC), summing to 46 min.", "PBEsol+U single point, 2 runs (28 atoms, 24 k-points, spin-polarised): 23 to 32 s each on 4 vCPUs (AMD EPYC).", "PBEsol+U single point (28 atoms, 120 k-points, spin-polarised): 31 s on 16 vCPUs (AMD EPYC).", "PBEsol+U search for the lowest filling of the orbitals (28 atoms, 9 k-points, spin-polarised, light settings): 23 s on 4 vCPUs (AMD EPYC).", "PBEsol+U relaxation (28 atoms, 24 k-points, spin-polarised, 5 steps): 18 s on 16 vCPUs (AMD EPYC).", "PBEsol+U single point with band energies, 3 runs (28 atoms, 120 k-points, spin-polarised): from 42 s (bands at 68 k-points) to 47 s (bands at 80 k-points) on 16 vCPUs (AMD EPYC), summing to 2.3 min.", "PBEsol+U DFPT permittivity and Born charges with their ground state (28 atoms, 32 k-points, further k-points of its own for the field's response, spin-polarised): 70 s on 16 vCPUs (AMD EPYC).", "phono3py and FourPhonon, phonon Boltzmann transport with three-phonon scattering and randomly sampled four-phonon processes, after a fit of force constants to given forces (28 atoms, 210 three-phonon q-points): 4.2 min on 16 vCPUs (Intel Xeon).", "Together these used 15 vCPU-hours."]}}